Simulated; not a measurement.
{"formula": "ZrRh3B", "space_group": "Pm-3m", "property": "Seebeck coefficient against doping and temperature", "of": {"carriers": "electrons"}, "method": {"name": "Boltzmann equation at a constant relaxation time, on HSE06's bands with spin–orbit coupling, as our own script fitted them to its levels and r²SCAN's", "program": "The DFT code and BoltzTraP2 26.3.1", "known_error": "In our tests on five undoped semimetals at 300 K, it had the wrong sign in two, and missed the measured coefficients by 8 to 79 μV/K, while it gave another, Fe₂VAl, a false gap of about 1 eV. In later tests with the DFT code on ScAs and WSi₂, whose bands overlap by over 1 eV, it had the right signs, and missed their small coefficients by up to 7 μV/K. Our only test on a doped crystal whose bands overlap by over 0.1 eV in r²SCAN was Cu₃SbSe₄, which is really a semiconductor, and there it missed measured coefficients by up to 370 μV/K."}, "notes": ["BoltzTraP2 interpolated the bands from 178 k-points that symmetry leaves distinct, and misses further points near the edges by about 1 meV.", "Each mass is that of one parabolic band with as many electrons and the same conductivity or Seebeck coefficient. Those are of the electrons alone, and count the undoped crystal's own among them.", "While one sign of carrier conducts, the coefficient depends on how the relaxation time changes with energy, and not on its length. The second set of values has scattering in proportion to the density of states, which in doped crystals missed measurements by more, nearly always falling short, and sometimes had the wrong sign. Among undoped semimetals it had the measured sign in CoSi, NbP, NbAs, TaAs and ScAs, but on r²SCAN's bands not in Fe₂VAl.", "Doping only moves the Fermi level in the static crystal's bands, which is crude at 10²¹ per cm³. Phonon drag and polarons are left out, and whether the crystal can be so doped or so heated isn't calculated."], "caution": "Some of these results are doubtful; see the notes after them.", "values": {"net_doping_per_cm3": [1e+18, 1e+19, 1e+20, 1e+21], "seebeck_coefficient_microvolt_per_K": {"300 K": [-11, -12, -15, -17], "600 K": [-12, -14, -29, -35], "900 K": [-1, -4, -31, -55]}, "seebeck_coefficient_with_scattering_by_density_of_states_microvolt_per_K": {"300 K": [-2, -3, -5, 9], "600 K": [1, 0, -7, 19], "900 K": [-5, -5, -7, 24]}, "conductivity_over_relaxation_time_1e18_per_ohm_m_s": {"300 K": [17, 17, 20, 67], "600 K": [18, 18, 21, 65], "900 K": [20, 20, 22, 61]}, "undoped_seebeck_coefficient_microvolt_per_K": {"300 K": -11, "600 K": -12, "900 K": 0}, "undoped_seebeck_coefficient_with_scattering_by_density_of_states_microvolt_per_K": {"300 K": -2, "600 K": 1, "900 K": -5}, "undoped_conductivity_over_relaxation_time_1e18_per_ohm_m_s": {"300 K": 17, "600 K": 18, "900 K": 20}, "undoped_carriers_of_each_sign_per_cm3": {"300 K": 7e+19, "600 K": 7.7e+19, "900 K": 9.9e+19}, "fermi_level_above_the_conduction_band_bottom_eV": {"300 K": [0.16, 0.17, 0.25, 0.7], "600 K": [0.16, 0.16, 0.25, 0.69], "900 K": [0.17, 0.18, 0.24, 0.65]}, "conductivity_mass_in_electron_masses": {"300 K": [0.23, 0.23, 0.25, 0.42], "600 K": [0.24, 0.25, 0.26, 0.43], "900 K": [0.26, 0.26, 0.28, 0.46]}, "seebeck_mass_in_electron_masses": {"300 K": [0.34, 0.34, 0.32, 0.55], "600 K": [0.34, 0.34, 0.34, 0.59], "900 K": [0.35, 0.35, 0.36, 0.64]}, "highest_power_factor_over_relaxation_time_1e10_W_per_m_K2_s": {"300 K": 2.2, "600 K": 8.0, "900 K": 19}, "doping_at_that_power_factor_per_cm3": {"300 K": 6e+20, "600 K": 1e+21, "900 K": 1e+21}, "seebeck_coefficient_at_that_power_factor_microvolt_per_K": {"300 K": -22, "600 K": -35, "900 K": -55}, "overlap_of_these_bands_eV": 0.44}, "structure": {"cell": {"a": 4.11}, "sites": [["Zr", "1a", 0, 0, 0], ["Rh", "3c", 0, 0.5, 0.5], ["B", "1b", 0.5, 0.5, 0.5]], "relaxed_in": "r²SCAN", "starting_structure": "a calculated one from the Materials Project"}, "ground_state": {"method": "r²SCAN", "program": "dft", "energy_above_hull_meV_per_atom": 36, "magnetic_order": "none"}, "notes_on_the_results": {"notes": ["The bands are r²SCAN's, corrected by a fit to HSE06's own levels at 56 k-points. Near the edges the fit misses a point that is left out of it by about 8 meV, on average.", "The bands have an overlap of 0.44 eV, against an overlap of 0.45 eV in r²SCAN with spin–orbit coupling. A narrow gap or an overlap can change much with the method, and these results with it.", "Within 0.3 eV of their bottom, the conduction bands have minima at Γ (one valley, shared by 2 bands).", "If the real crystal has a gap, even HSE06 may leave it too narrow or closed, since the structure was relaxed without one, which can move the bonds that set it.", "The undoped crystal's own electrons and holes change the coefficient by 10 μV/K or more up to 10²⁰ per cm³ at 300 K, up to 10²⁰ at 600 K and up to 10²⁰ at 900 K, and the second set's often at heavier doping and lower temperature too. Those values hang on the overlap, and on giving electrons and holes the same relaxation time.", "The undoped values hang on the overlap, and the coefficient above all on the assumption that electrons and holes have the same relaxation time. At 600 K the two sets disagree even in its sign, so the bands alone don't settle it.", "The highest power factor is sought among the dopings of 10¹⁷ to 10²¹ per cm³ that give the coefficient the carriers' own sign, and leave the Fermi level within 0.5 eV of the overlap. At 600 and 900 K it is still rising at one of those limits. At 300, 600 and 900 K its coefficient is under 100 μV/K in size, so the carriers' own conduction of heat would leave a poor thermoelectric."]}, "run_times": {"this_property": ["r²SCAN+SOC single point with band energies, 3 runs (5 atoms, 686 k-points): from 13 s (bands at 35 k-points) to 23 s (bands at 10 k-points) on 4 vCPUs (AMD EPYC), summing to 51 s.", "r²SCAN+SOC single point with band energies, 2 runs (5 atoms, 686 k-points): 10 s (bands at 115 k-points) and 11 s (bands at 93 k-points) on 16 vCPUs (AMD EPYC).", "Gaussian-process model of a hybrid's correction to the bands, 4 runs: 2 to 3 s each on 4 vCPUs (AMD EPYC), summing to 9 s.", "HSE06+SOC single point with band energies, 3 runs (5 atoms, 5×5×5 k-mesh, light settings): from 4.2 min (bands at 14 k-points) to 5.5 min (bands at 18 k-points) on 16 vCPUs (AMD EPYC), summing to 15 min.", "BoltzTraP2, band interpolation and Boltzmann transport (5 atoms, 9 bands, 178 irreducible k-points): 32 s on 4 vCPUs (AMD EPYC).", "BoltzTraP2, band interpolation and search for valleys (5 atoms, 9 bands, 178 irreducible k-points): 28 s on 4 vCPUs (AMD EPYC).", "Together these used 4.2 vCPU-hours."]}}